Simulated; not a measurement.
{"formula": "RbOsHBr6", "space_group": "P1", "property": "Bader charges", "method": {"name": "r²SCAN+rVV10, with Bader's analysis of the density", "program": "our DFT code", "known_error": "In our tests on over 100 crystals, our DFT code's and VASP's mean charges of an element differed by 0.01 e in the median, and by about 0.3 e at most, in perchlorates, where our DFT code's match a calculation with all the electrons."}, "notes": ["Sites are numbered by element in the order of the structure's list, and are given only where an element's atoms differ by 0.05 e or more.", "A Bader charge is not an oxidation state: in a salt it's usually smaller, and in an alloy it also counts how the atoms share the space.", "Our own script averages the atoms' charges, and gives any maximum of the density on a bond between two like atoms of a non-metal or metalloid to those atoms.", "The values leave out spin–orbit coupling.", "The remaining notes are on the crystal's structure and ground state.", "Without a U, the gap in r²SCAN+rVV10 of a compound with moments on an open d shell can be several times too narrow.", "The magnetic orders were compared without spin–orbit coupling, which is strong on Os, and can change which is lowest.", "r²SCAN+rVV10 can choose the wrong magnetic order, or give one to a crystal that really has none."], "caution": "The crystal's structure or ground state is in some doubt; see the notes after the results.", "structure": {"cell": {"a": 6.893, "b": 6.356, "c": 7.263, "alpha": 91.02, "beta": 105.78, "gamma": 115.79}, "sites": [["Rb", "1a", 0, 0, 0], ["Os", "1a", 0.7834, 0.2413, 0.4527], ["H", "1a", 0.7716, 0.7298, 0.4471], ["Br", "1a", 0.013, 0.4936, 0.2615], ["Br", "1a", 0.0099, 0.0152, 0.4997], ["Br", "1a", 0.0587, 0.5152, 0.7585], ["Br", "1a", 0.5156, -0.0367, 0.1452], ["Br", "1a", 0.5567, 0.4662, 0.4071], ["Br", "1a", 0.5487, -0.012, 0.6368]], "relaxed_in": "r²SCAN+rVV10", "starting_structure": "a calculated one from the Alexandria database"}, "values": {"mean_charges_e": {"Rb": 0.87, "Os": 1.12, "H": 0.28, "Br": -0.38}, "charges_of_unlike_sites_e": {"Br1": -0.41, "Br2": -0.33, "Br3": -0.46, "Br4": -0.47, "Br5": -0.23, "Br6": -0.38}, "mean_basin_volumes_Å3": {"Rb": 29.4, "Os": 15.4, "H": 3.4, "Br": 34.5}}, "ground_state": {"method": "r²SCAN+rVV10", "program": "our DFT code", "energy_above_hull_meV_per_atom": 55, "magnetic_order": "antiferromagnetic"}, "notes_on_the_results": {"notes": ["The basins leave out 6% of the cell, where the density is under 0.001 electrons per bohr³.", "The remaining notes are on the crystal's structure and ground state.", "The crystal's relaxation moved far from the starting structure.", "By the formula's charges, its Os has four 5d electrons, and in an octahedron spin–orbit coupling usually leaves such an ion with no moment (J = 0). So the real crystal may well have no moments on Os, and no order of them. In our tests K₂OsBr₆ and Ba₂YIrO₆ kept their moments even with the coupling, though both are really non-magnetic (Warzanowski et al., doi:10.1103/PhysRevB.108.125120, 2023; and Hammerath et al., arXiv:1707.06027, 2017)."]}, "run_times": {"this_property": ["Our DFT code, r²SCAN+rVV10 single point with Bader charges (18 atoms, 90 k-points, spin-polarised): 82 s on 16 vCPUs (Intel Xeon)."]}}